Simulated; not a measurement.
{"material": "amorphous Si₆₂Ge₂₄B₁₄ oxide", "nominal_atomic_percent": {"B": 4.78, "Ge": 8.19, "O": 65.87, "Si": 21.16}, "how_its_cells_were_made": "The learned potential PET-MAD-S 1.6 cooled 6 melts of about 99 atoms (starting temperature 4400 to 4500 K) at 120 K/ps, with its pressure corrected to DFT's, to 45% of their starting temperature, and then to 300 K in a few ps. VASP, in r²SCAN+rVV10 without spin, then relaxed each glass's atoms and volume at 0 K. Springs kept the hot anions from pairing. So fast a quench leaves more disorder than a real glass has, and the composition may really crystallise or unmix.", "cells": 6, "density": {"method": "The volume that VASP's r²SCAN+rVV10 gave after the learned potential's quench.", "known_error": "It was 4% from the measured density (root mean square) in 45 oxide glasses and dense films.", "g_per_cm3": 2.56}, "thermal_conductivity": {"method": "Calculated by the harmonic theory of Allen and Feldman, in r²SCAN+rVV10 without spin, by our plane-wave PAW DFT code. That relaxed each cell's atoms again at its volume, to 0.003 eV/Å, and found its force constants by perturbation theory, at 500 eV and Γ. They were interpolated to 4×4×4 wavevectors, with the long-ranged forces of the Born charges. A mode's diffusivity sums its couplings to the others by the heat flux, and we gave that sum's delta function a Gaussian's standard deviation of 1.5 meV, which is four spacings of the lower half of the modes. The modes have Bose–Einstein statistics, and the structure is frozen at every temperature. Anharmonicity, the long free paths of sound waves, any electrons' heat and a film's interfaces are left out.", "known_error": "It usually reads low, and it failed its check on films. For about 55 bulk oxide glasses at room temperature, it gave a median 0.8 of the measured value, and 0.65 to 1.1 for eight in ten. About a quarter of those were measured as diffusivities, which we multiplied by our own heat capacities. For 19 oxide and nitride films the median was 0.8 too, but that range was 0.5 to 1.6, and it predicted the changes between one laboratory's films no better than assuming none. In–Zn and In–Ga–Zn oxides read 0.45 to 0.75, and no oxide of Hf or Zr could be checked. Other temperatures are nearly unchecked, and the cold values can be much lower still, as Si₃N₄'s was at 100 K.", "numerical_tests": "In tests on three to fourteen oxide cells each, other k-points, a higher cutoff or HSE06 moved the value at 300 K by under 2%. Twice the atoms moved Al₂O₃'s by 2%, and SiO₂'s by −1 ± 8%. VASP's force constants, with our own sum, agreed within 3% in two cells.", "at_300_k_w_per_m_k": 0.705, "its_standard_error_over_the_cells": 0.02, "by_cell_at_300_k_w_per_m_k": {"1": 0.769, "2": 0.648, "3": 0.741, "4": 0.66, "5": 0.694, "6": 0.717}, "thermal_diffusivity_at_300_k_mm2_per_s": 0.419, "by_temperature_w_per_m_k": {"100 K": 0.396, "150 K": 0.522, "200 K": 0.604, "250 K": 0.662, "300 K": 0.705, "400 K": 0.765, "500 K": 0.804, "600 K": 0.829}}, "minimum_thermal_conductivity": {"method": "Cahill and Pohl's formula, for comparison, with the speeds of sound from Voigt's averages of VASP's r²SCAN+rVV10 elastic constants. For those a learned potential proposed how the ions follow a strain.", "known_error": "For about 75 oxides and nitrides, the value at 300 K was a median 1.0 times the measured one, and 0.7 to 1.6 for eight in ten. Such cells' Young's moduli average about a fifth under the measured ones, so the speeds are probably a tenth low.", "longitudinal_and_transverse_speeds_km_per_s": [5.09, 2.94], "at_300_k_w_per_m_k": 0.9, "at_high_temperature_w_per_m_k": 1.0}, "thermodynamics": {"method": "Our harmonic sums over the same r²SCAN+rVV10 modes of our DFT code, at constant volume.", "known_error": "They weren't checked against measurements. They leave out anharmonicity, expansion, the glass transition and the configurational entropy.", "heat_capacity_j_per_g_k": {"100 K": 0.251, "150 K": 0.381, "200 K": 0.489, "250 K": 0.58, "300 K": 0.657, "400 K": 0.774, "500 K": 0.855, "600 K": 0.91}, "vibrational_entropy_at_300_k_j_per_k_and_mole_of_atoms": 15.1, "zero_point_energy_mev_per_atom": 102.0}, "vibrations": {"method": "Our sums over the same harmonic r²SCAN+rVV10 modes and Allen–Feldman diffusivities of our DFT code, with the cells pooled. A participation ratio is 1 where all atoms share a mode's energy equally.", "known_error": "They weren't checked against measurements. In four cells of various glasses, VASP's wavenumbers agreed within about 5 cm⁻¹ (root mean square). So small a cell describes the lowest band poorly, and overstates a localised mode's participation ratio.", "columns": ["per cent of the modes", "their mean diffusivity in mm²/s", "per cent of the conductivity at 300 K", "their mean participation ratio at Γ", "per cent of the infrared intensity at Γ, by the Born charges of every cell"], "by_wavenumber_per_cm": {"0 to 100": [7.5, 0.823, 24.3, 0.44, 0.1], "100 to 200": [12.1, 0.648, 29.6, 0.46, 0.5], "200 to 300": [12.9, 0.443, 20.1, 0.44, 2.1], "300 to 400": [11.9, 0.309, 11.6, 0.42, 4.5], "400 to 500": [9.7, 0.234, 6.2, 0.39, 6.5], "500 to 600": [6.0, 0.171, 2.3, 0.27, 2.8], "600 to 700": [7.0, 0.149, 1.9, 0.23, 3.8], "700 to 800": [6.0, 0.152, 1.4, 0.22, 4.4], "800 to 900": [5.3, 0.093, 0.6, 0.14, 7.3], "900 to 1000": [5.5, 0.099, 0.5, 0.12, 17.1], "1000 to 1100": [6.5, 0.201, 0.8, 0.16, 26.2], "1100 to 1200": [5.3, 0.195, 0.5, 0.14, 9.5], "1200 to 1300": [1.7, 0.118, 0.1, 0.06, 4.3], "1300 to 1400": [1.8, 0.125, 0.1, 0.05, 7.2], "1400 to 1500": [0.7, 0.186, 0.0, 0.05, 3.4], "1500 to 1600": [0.1, 0.066, 0.0, 0.02, 0.3]}}, "dielectric_response": {"method": "Perturbation theory in r²SCAN+rVV10 by our DFT code, on a shifted 2×2×2 mesh, with the ions' part from the harmonic modes at Γ. One soft mode can dominate that part in a cell, so these are medians over every cell.", "known_error": "These weren't themselves checked against measurements. In 356 oxide cells both constants were a median 2% above those of a method in VASP, whose static constant erred by about 25% against measured oxides. That one was 1.6 to 1.8 times too high for five of nine films with much La or Zr, and only 0.4 to 0.6 of the four highest measured constants, those of Nb₂O₅, SrTa₂O₆, LaLuO₃ and a bismuth borate.", "electronic_dielectric_constant": 2.28, "static_dielectric_constant": 4.27, "mean_born_charges_e": {"B": 2.24, "Ge": 3.21, "O": -1.6, "Si": 3.25}}, "run_times": ["r²SCAN+rVV10 relaxation, perturbation theory with a field and Allen–Feldman sums in our DFT code, 6 runs (97 to 102 atoms): 483 to 916 s each on 16 vCPUs (AMD EPYC)."]}